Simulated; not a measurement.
{"formula": "GaAlN2", "space_group": "I-42d", "property": "second-order optical susceptibility", "method": {"name": "r²SCAN perturbation theory to third order, for the electrons at low frequency with the ions held", "program": "The DFT code, with our own scripts for the figures over directions", "known_error": "In our tests on 17 crystals with gaps over 1.5 eV in r²SCAN, a main entry was typically 15% from the one measured with infrared light and at worst 3 times it, in NaNO₂, and small entries were far rougher."}, "notes": ["The response has local fields but no excitons, and keeps r²SCAN's own gap, which is about 3.4 eV on its k-mesh, though a mesh can miss the band edges.", "d is half of χ⁽²⁾, in Voigt's notation with x, y and z along a, b and c. Symmetry, and Kleinman's at low frequency, gives the entries that aren't listed, and all change sign in the inverted crystal.", "A powder's d is Kurtz and Perry's root mean square over orientations, which ignores phase matching. The largest d is a size, without its sign.", "Miller's ratio is the powder's d over the cube of the mean linear susceptibility.", "A direction in square brackets is a lattice vector's.", "The remaining notes are on the crystal's structure and ground state.", "The gap in r²SCAN is typically 20 to 30% too narrow, by our tests."], "caution": "The crystal's structure or ground state is in some doubt; see the notes after the results.", "values": {"powder_d_pm_per_V": 1.98, "largest_d_with_pump_and_harmonic_polarised_alike_pm_per_V": 2.71, "light_polarised_for_that_d": "along [221]", "d_pm_per_V": {"d14": 2.35}, "refractive_indices_for_light_polarised": {"across c": 2.191, "along c": 2.188}, "miller_ratio_pm_per_V": 0.036}, "structure": {"cell": {"a": 4.432, "c": 8.871}, "sites": [["Ga", "4a", 0, 0, 0], ["Al", "4b", 0, 0, 0.5], ["N", "8d", 0.2626, 0.25, 0.125]], "relaxed_in": "r²SCAN", "starting_structure": "a calculated one from the Alexandria database"}, "ground_state": {"method": "r²SCAN", "program": "dft", "energy_above_hull_meV_per_atom": 14, "magnetic_order": "none"}, "notes_on_the_results": {"notes": ["The remaining notes are on the crystal's structure and ground state.", "Another structure of this formula, one from the Materials Project in space group P3m1, lies 6 meV per atom below the crystal."]}, "run_times": {"this_property": ["r²SCAN DFPT Raman tensors and χ⁽²⁾ with their ground state (8 atoms, 4×4×4 k-mesh, 6×6×6 k-mesh for the density and further k-points of its own for the field's response): 22 s on 16 vCPUs (AMD EPYC)."]}}